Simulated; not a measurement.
{"formula": "Sm2Co(SO4)2(TeO3)2", "space_group": "P-1", "property": "Bader charges", "method": {"name": "r²SCAN+U (U = 2.3 eV on Co), with Bader's analysis of the density", "program": "our DFT code", "known_error": "In our tests on ten compounds of lanthanides with 4f in the core, our DFT code's charge on the lanthanide was 0.03 to 0.08 e higher than VASP's, and no other element's differed by more."}, "notes": ["Sites are numbered by element in the order of the structure's list, and are given only where an element's atoms differ by 0.05 e or more.", "A Bader charge is not an oxidation state: in a salt it's usually smaller, and in an alloy it also counts how the atoms share the space.", "Our own script averages the atoms' charges, and gives any maximum of the density on a bond between two like atoms of a non-metal or metalloid to those atoms.", "The values leave out spin–orbit coupling.", "The remaining notes are on the crystal's structure and ground state.", "Sm is calculated as trivalent, with its 4f electrons held in the core, so their moment and levels are left out. Its PAW file is pslibrary's, regenerated with an added f projector that was set by agreement with VASP.", "Sm's empty 4f level may really lie below the conduction band, and narrow the gap.", "VASP's runs for spin–orbit coupling didn't start from the ground state's filling of the orbitals, and with a U they may have ended in others.", "In our tests on oxides, the gap in r²SCAN with a U missed measured ones by 0.5 eV on average, and was about as often too wide as too narrow.", "The ground state's values with spin–orbit coupling are our DFT code's without it, plus the changes that VASP finds in r²SCAN+U, since our DFT code can't add it with our PAW files that hold 4f electrons in the core.", "r²SCAN+U can choose the wrong magnetic order, or give one to a crystal that really has none."], "caution": "The crystal's structure or ground state is in some doubt; see the notes after the results.", "structure": {"cell": {"a": 5.333, "b": 7.908, "c": 8.184, "alpha": 64.69, "beta": 72.67, "gamma": 86.44}, "sites": [["Sm", "2i", 0.0861, 0.2503, 0.5179], ["Co", "1a", 0, 0, 0], ["Te", "2i", 0.4808, 0.7313, 0.1572], ["S", "2i", 0.2239, 0.7528, 0.7519], ["O", "2i", 0.0791, 0.5945, 0.7616], ["O", "2i", 0.1234, 0.778, 0.9273], ["O", "2i", 0.1789, 0.9213, 0.5875], ["O", "2i", 0.2524, 0.9234, 0.1646], ["O", "2i", 0.2535, 0.5655, 0.3926], ["O", "2i", 0.2798, 0.1913, 0.7556], ["O", "2i", 0.4928, 0.2752, 0.2827]], "relaxed_in": "r²SCAN+U (U = 2.3 eV on Co)", "starting_structure": "a calculated one from the Materials Project"}, "values": {"mean_charges_e": {"Sm": 2.33, "Co": 1.45, "Te": 2.4, "S": 4.09, "O": -1.36}, "charges_of_unlike_sites_e": {"O1": -1.42, "O2": -1.43, "O3": -1.44, "O4": -1.27, "O5": -1.28, "O6": -1.28, "O7": -1.44}, "mean_basin_volumes_Å3": {"Sm": 15.0, "Co": 8.9, "Te": 19.7, "S": 3.5, "O": 15.1}}, "ground_state": {"method": "r²SCAN+U", "program": "our DFT code", "energy_above_hull_meV_per_atom": 0, "magnetic_order_without_4f_moments": "ferromagnetic", "kind_of_order_is_decided_in_this_method": false}, "notes_on_the_results": {"notes": ["The remaining notes are on the crystal's structure and ground state.", "The magnetic order is undecided, since the lowest states are too close to rank with confidence.", "The gap depends on the order: in r²SCAN+U and on the same k-points, another state, with opposed spins and no net moment, has a gap that is 0.08 eV wider."]}, "run_times": {"this_property": ["Our DFT code, r²SCAN+U single point with Bader charges (21 atoms, 160 k-points, spin-polarised): 1.8 min on 16 vCPUs (AMD EPYC)."]}}